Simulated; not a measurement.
{"film": "amorphous InGaZnO₄ of low density (4.75 g/cm³)", "defect": "two H in an oxygen vacancy", "method": "Plane-wave PAW DFT in VASP 6.6.1, with the potentials In_d, Ga_d_GW, Zn, O and H, at 450 eV, in a periodic amorphous cell of about 72 metal atoms, made self-consistent at the one k-point (¼, ¼, ¼). Each run begins with a rough one in PBEsol, which in a charged cell gives a BRMIX warning, as it starts from neutral atoms. Every run is a single point at a structure that r²SCAN relaxed in our DFT code, in a cell that a learned potential had quenched. A defect's structure is a minimum from a search about one site. It needn't be the lowest there, nor its charge the stable one. The cell has one defect for about 100 O, and a uniform background cancels any charge. Its O are matched to the perfect film's by the least movement, which also names any vacant site, and a distance from the defect is from the nearest of that site and its H. r²SCAN and LAK are meta-GGAs, and HSE06 is a screened hybrid. A hyperfine coupling, as ESR or ENDOR sees it, is between the cell's one unpaired electron and a nucleus, with the atoms at rest, scalar relativity and no spin–orbit coupling. It has an isotropic (Fermi contact) part and a dipolar one, and its principal values include both. The core's polarisation is included for O, and left out for the metals. The nuclear g-factors are 5.586 for ¹H, −0.758 for ¹⁷O, 1.231 for ¹¹⁵In, 1.344 for ⁶⁹Ga and 0.350 for ⁶⁷Zn, from PySCF's table. An atom's spin is that within its own sphere, so the atoms' spins add up to less than one, and H's small sphere holds only about 37% of a neutral H atom's. The spread is the share of the atoms over which the spin lies, by the participation ratio of their spins' sizes. The pattern's standard deviation is that in field of all the ESR lines together, resolved splittings included, from the couplings of all the cell's In, Ga and H, taken as those isotopes, over all directions, at a g of 2 and in a much greater field. It isn't one line's width, and where one nucleus gives most of it, ESR may see separate lines. In, Ga and Zn count as bonded to O within 2.65, 2.35 and 2.5 Å, and to H within 2.45, 2.2 and 2.25, and H to O within 1.3.", "film's_making": "The film is modelled by 8 cubic, periodic and stoichiometric cells of 168 atoms, with no surface and no hydrogen of their own. A learned potential cooled each from a melt, at 10 K/ps from 1,900 to 700 K, in a swollen box that it then released, which left it less dense, with wider voids. r²SCAN relaxed the cells to zero pressure, though a cube keeps a shear stress of about 1 GPa, and aged them: it put a vacancy (neutral, and +2) or a proton at each O, or a hydride beside each metal atom, relaxed, undid that and relaxed again, and kept any form that was over 0.04 eV lower with no O–O or metal–metal bond. A wider search can still find lower ones. A sputtered or ALD film isn't made so, and its structure may differ.", "known_errors": "Such a form is almost never the stable one, and many sites have none. Of about 2,100, 99% lay over the mean of the two neighbouring charges in HSE06, and a neutral H atom by 1.7 to 3.2 eV. In eight small radicals in r²SCAN, each element's largest principal values were on average within 3% of those of PySCF with all electrons. In another, whose spin lies in a p orbital of O, r²SCAN's isotropic part there was 50% too large, and HSE06's 4%. At a Zn with spin in its d shell, the core's term that is left out can exceed the isotropic coupling. In six defects' cells in r²SCAN, four k-points moved the largest isotropic coupling by at most 3%, though in three the gap closed, so a larger cell, which wasn't tried, might not hold the electron so. LAK's and HSE06's values are at r²SCAN's structure, and would differ at their own. No second code has repeated a film.", "lab_check": "Against the largest principal values at ten nuclei, of interstitial Zn in ZnSe, H in CaF₂, muonium in MgO and the radicals ZnH, GaO and InO, HSE06's median miss was 5%, with eight within 30%, which passes our bars of 15% and three quarters. r²SCAN's was 5%, and LAK's 6%. But the only Ga and In among them, in GaO and InO, were 46 and 68% too small in HSE06, 30 and 44% in r²SCAN, and 10 and 12% in LAK. We found no measured coupling of a vacancy, or in a film.", "series": "Hyperfine couplings: pairs of H in oxygen vacancies in amorphous InGaZnO₄ of low density (4.75 g/cm³)", "cell": {"name": "cell 5, site 150", "atoms_with_no_defect": "In24 Ga24 Zn24 O96", "side_Å": 13.77, "film's_density_g/cm³": 4.75}, "charge": "+1", "hydrogen_is": "two H on metals", "metals_about_the_vacant_site_in_the_perfect_film": "In2Ga", "atoms_within_4_Å_of_the_defect_or_described_below,_by_their_numbers_in_this_cell,_xyz_in_Å": "the vacant site: -0.09 1.66 1.78; H 167: 0.00 0.00 0.00; H 168: -0.42 1.71 1.81; Ga 28: -0.58 2.62 0.45; O 133: 0.79 1.65 -0.51; In 23: -0.55 -0.07 2.70; In 6: 1.62 -0.28 -1.58; In 17: 2.18 1.24 1.17; O 132: -1.71 -1.16 1.37; In 14: -0.78 -2.36 -0.04; O 108: -0.16 -1.53 -1.99; O 146: 1.57 -0.05 2.69; O 86: -1.18 1.10 4.32; O 164: -1.19 4.04 3.04; O 78: -2.31 2.59 -0.06; O 95: 2.87 -0.34 0.10; O 135: 0.18 4.26 0.49; O 118: 1.04 -2.60 0.90; Ga 34: -1.59 2.87 4.47; O 157: 2.76 3.06 1.63; Zn 51: 2.49 -1.61 1.56; Zn 50: 1.11 2.55 -2.38; O 79: 1.32 0.86 -3.32; Zn 62: 2.04 4.62 0.53; Ga 27: 2.70 3.99 3.18; In 20: -2.24 -1.60 -2.77; Ga 44: -0.12 5.56 2.73; O 80: -0.28 -1.47 4.25; O 125: 2.46 -2.01 -2.43; Zn 58: -3.22 -1.99 2.15", "about_this_form": ["This form is a minimum in r²SCAN, but not in HSE06. Relaxing it in HSE06 in our DFT code led to another structure, with a move of 1.4 Å and a formation energy about 1.8 eV lower, whose highest electron lies in the conduction band. All values here, HSE06's included, are at r²SCAN's structure."], "electrons": "one fewer than O²⁻, OH⁻, H⁻ and H₂ need, as with a neutral H atom or a hole on O", "energy_over_the_mean_of_the_two_neighbouring_charges'_forms_in_HSE06_in_dft,_which_is_positive_if_this_form_is_never_the_stable_one_eV": 2.23, "spin's_spread": {"r²SCAN": 0.022, "LAK": 0.023, "HSE06": 0.021}, "atom_with_the_most_spin_in_its_sphere": {"r²SCAN": "H 167", "LAK": "H 167", "HSE06": "H 167"}, "nuclei,_which_are_any_H_and_the_atoms_with_the_most_spin_or_contact_density": [{"nucleus": "¹H of atom 167", "neighbours_(and_how_many_O_each_metal_has)": "In at 2.28 Å (5 O); nearest O at 1.90 and 2.48 Å", "spin_in_s,_p_and_d": {"r²SCAN": "0.282 0.002 0.000", "LAK": "0.283 0.001 0.000", "HSE06": "0.284 0.001 0.000"}, "isotropic_coupling_MHz": {"r²SCAN": 1088, "LAK": 1086, "HSE06": 1081}, "principal_values_MHz": {"r²SCAN": [1082, 1089, 1092], "LAK": [1080, 1087, 1090], "HSE06": [1075, 1082, 1085]}}, {"nucleus": "¹H of atom 168", "neighbours_(and_how_many_O_each_metal_has)": "Ga at 1.64 Å (3 O), In at 2.00 Å (4 O); nearest O at 2.61 and 2.70 Å", "spin_in_s,_p_and_d": {"r²SCAN": "0.005 0.000 0.000", "LAK": "0.004 0.000 0.000", "HSE06": "0.005 0.000 0.000"}, "isotropic_coupling_MHz": {"r²SCAN": 21.0, "LAK": 17.0, "HSE06": 20.8}, "principal_values_MHz": {"r²SCAN": [17.5, 19.0, 26.6], "LAK": [13.5, 15.0, 22.6], "HSE06": [17.2, 18.6, 26.6]}}, {"nucleus": "¹⁷O of atom 133", "neighbours_(and_how_many_O_each_metal_has)": "Ga at 1.94 Å (3 O), Zn at 2.10 Å (4 O), In at 2.22 Å (4 O), In at 2.35 Å (5 O); H at 1.90 Å", "from_the_defect_Å": 1.9, "in_the_perfect_film": "Ga at 1.90 Å (4 O), Zn at 1.97 Å (4 O), In at 2.16 Å (5 O), In at 2.42 Å (5 O)", "moved_from_there_Å": 0.24, "spin_in_s,_p_and_d": {"r²SCAN": "0.011 0.175 0.000", "LAK": "0.011 0.196 0.000", "HSE06": "0.011 0.171 0.000"}, "isotropic_coupling_MHz": {"r²SCAN": -88, "LAK": -98, "HSE06": -85}, "principal_values_MHz": {"r²SCAN": [-54, -55, -157], "LAK": [-63, -63, -170], "HSE06": [-51, -52, -152]}}, {"nucleus": "¹⁷O of atom 132", "neighbours_(and_how_many_O_each_metal_has)": "Zn at 1.90 Å (4 O), In at 2.07 Å (5 O), In at 2.08 Å (4 O)", "from_the_defect_Å": 2.48, "in_the_perfect_film": "Zn at 1.89 Å (4 O), In at 2.06 Å (5 O), In at 2.11 Å (5 O)", "moved_from_there_Å": 0.04, "spin_in_s,_p_and_d": {"r²SCAN": "0.004 0.043 0.000", "LAK": "0.005 0.045 0.000", "HSE06": "0.004 0.040 0.000"}, "isotropic_coupling_MHz": {"r²SCAN": -37.2, "LAK": -39.3, "HSE06": -35.7}, "principal_values_MHz": {"r²SCAN": [-28.1, -28.9, -54.5], "LAK": [-30.4, -31.2, -56.2], "HSE06": [-27.1, -27.8, -52.3]}}, {"nucleus": "⁶⁷Zn of atom 58", "neighbours": "O at 1.90, 1.94, 2.03 and 2.04 Å; nearest metal In at 2.87 Å", "from_the_defect_Å": 4.36, "in_the_perfect_film": "O at 1.89, 1.94, 2.04 and 2.05 Å; nearest metal In at 2.89 Å", "moved_from_there_Å": 0.03, "spin_in_s,_p_and_d": {"r²SCAN": "0.003 0.004 0.002", "LAK": "0.003 0.004 0.002", "HSE06": "0.002 0.004 0.001"}, "isotropic_coupling_MHz": {"r²SCAN": 11.8, "LAK": 11.7, "HSE06": 9.8}, "principal_values_MHz": {"r²SCAN": [10.7, 10.9, 13.8], "LAK": [10.6, 10.8, 13.7], "HSE06": [8.9, 9.0, 11.4]}}, {"nucleus": "⁶⁷Zn of atom 50", "neighbours": "O at 1.89, 1.95, 1.99 and 2.10 Å; nearest metal In at 2.98 Å", "from_the_defect_Å": 3.66, "in_the_perfect_film": "O at 1.90, 1.97, 1.99 and 1.99 Å; nearest metal In at 2.92 Å", "moved_from_there_Å": 0.08, "spin_in_s,_p_and_d": {"r²SCAN": "0.000 0.002 0.004", "LAK": "0.000 0.002 0.005", "HSE06": "0.000 0.002 0.003"}, "isotropic_coupling_MHz": {"r²SCAN": -0.6, "LAK": -1.5, "HSE06": -0.6}, "principal_values_MHz": {"r²SCAN": [-1.4, 1.4, -1.9], "LAK": [0.7, -2.4, -2.9], "HSE06": [1.1, -1.2, -1.6]}}, {"nucleus": "¹¹⁵In of atom 17", "neighbours": "O at 1.97, 2.03, 2.08 and 2.22 Å; nearest metal Zn at 2.90 Å", "from_the_defect_Å": 2.39, "in_the_perfect_film": "O at 2.01, 2.05, 2.11, 2.14 and 2.42 Å; nearest metal Zn at 2.92 Å", "moved_from_there_Å": 0.3, "spin_in_s,_p_and_d": {"r²SCAN": "-0.002 -0.003 0.000", "LAK": "-0.002 -0.003 -0.001", "HSE06": "-0.002 -0.003 -0.001"}, "isotropic_coupling_MHz": {"r²SCAN": -41.9, "LAK": -46.2, "HSE06": -40.8}, "principal_values_MHz": {"r²SCAN": [-40.2, -41.0, -44.6], "LAK": [-44.0, -44.5, -50.2], "HSE06": [-39.3, -40.1, -43.1]}}, {"nucleus": "¹¹⁵In of atom 6", "neighbours": "O at 2.10, 2.10, 2.10, 2.21 and 2.35 Å; H at 2.28 Å; nearest metal Ga at 2.96 Å", "from_the_defect_Å": 2.28, "in_the_perfect_film": "O at 2.08, 2.12, 2.14, 2.16 and 2.23 Å; nearest metal Zn at 2.92 Å", "moved_from_there_Å": 0.14, "spin_in_s,_p_and_d": {"r²SCAN": "-0.006 -0.003 0.003", "LAK": "-0.006 -0.003 0.003", "HSE06": "-0.006 -0.002 0.004"}, "isotropic_coupling_MHz": {"r²SCAN": -171, "LAK": -145, "HSE06": -160}, "principal_values_MHz": {"r²SCAN": [-163, -173, -177], "LAK": [-136, -147, -151], "HSE06": [-150, -163, -167]}}, {"nucleus": "¹¹⁵In of atom 23", "neighbours": "O at 2.08, 2.09, 2.11 and 2.12 Å; H at 2.00 Å; nearest metal Zn at 3.13 Å", "from_the_defect_Å": 2.0, "in_the_perfect_film": "O at 2.06, 2.11, 2.11, 2.11 and 2.20 Å; nearest metal Zn at 3.11 Å", "moved_from_there_Å": 0.07, "spin_in_s,_p_and_d": {"r²SCAN": "-0.002 -0.002 0.001", "LAK": "-0.003 -0.003 0.001", "HSE06": "-0.002 -0.002 0.001"}, "isotropic_coupling_MHz": {"r²SCAN": -59.9, "LAK": -63.7, "HSE06": -56.6}, "principal_values_MHz": {"r²SCAN": [-59.0, -59.9, -60.7], "LAK": [-62.5, -63.9, -64.7], "HSE06": [-55.4, -56.8, -57.5]}}, {"nucleus": "¹¹⁵In of atom 14", "neighbours": "O at 2.06, 2.07, 2.12, 2.20 and 2.21 Å; nearest metal Ga at 2.92 Å", "from_the_defect_Å": 2.49, "in_the_perfect_film": "O at 2.05, 2.06, 2.13, 2.19 and 2.20 Å; nearest metal Ga at 2.91 Å", "moved_from_there_Å": 0.03, "spin_in_s,_p_and_d": {"r²SCAN": "-0.005 -0.002 0.004", "LAK": "-0.005 -0.003 0.003", "HSE06": "-0.004 -0.002 0.004"}, "isotropic_coupling_MHz": {"r²SCAN": -132, "LAK": -129, "HSE06": -120}, "principal_values_MHz": {"r²SCAN": [-125, -134, -136], "LAK": [-122, -131, -133], "HSE06": [-112, -123, -125]}}], "ESR_pattern's_standard_deviation_mT": {"whole": {"r²SCAN": 30.4, "LAK": 29.0, "HSE06": 29.1}, "without_the_nucleus_that_adds_most": {"r²SCAN": 23.4, "LAK": 21.5, "HSE06": 21.8}}, "run_times": ["r²SCAN single point with spin, and hyperfine couplings, in VASP (169 atoms): 2,361 s on 16 vCPUs (Intel Xeon).", "LAK single point with spin, and hyperfine couplings, in VASP (169 atoms): 1,556 s on 16 vCPUs (Intel Xeon).", "HSE06 single point with spin, and hyperfine couplings, in VASP (169 atoms): 3,971 s on 32 vCPUs (AMD EPYC)."]}